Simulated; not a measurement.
{"property": "capture of carriers at a defect's level", "host": "monoclinic HfO₂", "formula": "HfO2", "space_group": "P2_1/c", "defect": "Ta on a site of Hf next to Zr on a site of Hf", "symbol": "Ta_Hf–Zr_Hf", "level": "(+1/0)", "series": ["Capture at the levels of Ta_Hf–Zr_Hf in monoclinic HfO₂", "Capture at the (+1/0) level of Ta_Hf in monoclinic HfO₂, alone and with a neighbouring defect", "Capture at the (+1/0) level of Zr_Hf in monoclinic HfO₂, alone and with a neighbouring defect"], "method": "Every value is calculated by DFT, and not measured, in our plane-wave PAW DFT code. Each is under its method's name: the screened hybrid HSE06; DD-r²SCAN, which is r²SCAN with a share of 1/ε∞ = 0.22 of unscreened exact exchange; the middle-range hybrid HISS; or plain r²SCAN, whose gap is too narrow. The cell has 144 sites, on r²SCAN's lattice, with one mean-value k-point and smooth cutoffs centred on 510 eV (HSE06 and HISS) and 540 eV (DD-r²SCAN and r²SCAN). Each charge's start came from a search of many sites, shapes and spins in r²SCAN and HSE06, on an earlier build. HSE06 relaxed those starts. To find two states that a downhill path joins, one charge's structure is then given the other charge and relaxed. Each method relaxed both states at those spins, and followed each along the line through the minima, with closed shells kept unpolarised. Lower electronic states were searched for at both minima's structures, and not at the other points. The points take a looser SCF tolerance than the default, which moved a test's energy by under 0.2 meV. Where the carrier leaves its orbital on the defect, the difference of the two curves is extended as a straight line. Levels have Kumagai and Oba's correction (Phys. Rev. B 89, 195205), and count from that method's own band edges. The ions beyond the cell are added, as a second vibration that a point charge displaces, to the relaxation energies, Huang–Rhys factors, light, barriers and cross-sections. Cross-sections follow Alkauskas, Yan and Van de Walle (Phys. Rev. B 90, 075202), on each method's anharmonic curves. All take HSE06's electron–phonon coupling with the bands within 26 meV of the edge, uncorrected for the cell's charge, and a point charge's Sommerfeld factor at HSE06's harmonic mean mass. That analysis is by our own code. There is no spin–orbit coupling, dispersion term, vibrational entropy or narrowing of the gap by vibrations.", "lab_check": {"result": "This kind missed most of the marks that were set before it was compared with measurements. Only its levels passed. The figures are HSE06's, mostly for Si, Ge and GaN, and no gate oxide or silicon nitride was checked.", "levels": "Passed in HSE06 and DD-r²SCAN, and missed in the other two. 55 of 57 were found, and missed by 0.13 eV on average (10% of the gap), and by up to 0.67. DD-r²SCAN's missed by 0.13, HISS's by 0.18 and r²SCAN's by 0.28. Differences within a host missed by 0.14 eV, which is 90% of their mean size, though those over 0.2 eV had the right sign in 93% of pairs. The only three in oxides (Ga₂O₃ and ZnO) were all about 0.4 eV too shallow (34 to 71% of their depth). HSE06's gaps of GaN and AlN are 8% too narrow, and the other hybrids' 5 to 16% too wide. Oxides' gaps may be further off.", "relaxation_energies": "Missed. 20 were too large by 0.17 eV on average (53% of the measured mean), as an offset and not a factor, and the other hybrids' were larger still. In GaN about 0.07 eV of that comes from how the measured ones are defined. Changes within a host were good to 28%, and those over 0.1 eV had the right sign in 96% of pairs. Ten phonon energies were 37% too low, largely as they leave out the ions beyond the cell.", "light": "Missed. All 16 energies were too low, by 0.45 eV on average (17%; DD-r²SCAN's missed by 12% and HISS's by 11%) and by up to 1.3 in ZnO, though changes over 0.2 eV within a host all had the right sign. Ten widths in GaN were within 11% on average, but their order was unreliable.", "cross_sections": "Missed badly. 30 of 44 got a value. The 16 that release under three times their relaxation energy were off by a median factor of 10, and by up to 10⁵. The other 14 were off by a median factor of about 6,000, and by up to 10¹⁰ or more, nearly all too low, as were all 7 at attractive centres.", "barriers": "Missed. The cross-sections' own had a value for only 11, which missed by 0.02 eV on average, or as much as their size. Of the 16 classical barriers on the curves, 8 were under 0.1 eV, and the rest were 0.12 to 2.3 eV. So a high barrier or a small cross-section here doesn't show that the real capture is slow."}, "known_error": "A random sample, of 69 levels of 25 defects, was repeated in HSE06 in a cell about twice as large, at one k-point. In gaps over 2 eV the levels moved by 0.3% of the gap on average, the relaxation energies by 1.5% of their mean and the barriers by 5% of theirs. In narrower gaps those were 1.3%, 7% and 27%, the last mostly in a few cases. Cross-sections typically moved under twofold, but at worst by over 10⁵ (in Ge). By the later, fuller set of those repeats, about one in nine distances between the minima, and one in seven Huang–Rhys factors, moved by 10% or more. Searching 26 crossings in all coordinates changed their barriers by about 20% of their mean, and lowered 5 by over 0.1 eV. In a small cell, VASP's HSE06 repeated 172 sums of the two relaxation energies to 0.3% of their mean in the wider gaps, and to 0.5% in the narrower. In one more it ended in another electronic state, and was 55% higher. A barrier that rests on an extended curve is rough. Searching 61 defects again, with three times the random moves, found a lower state at 7 of their 183 stable charges (4%).", "definitions": "Q is the mass-weighted distance along the straight line from the higher charge's minimum (x = 0) to the lower's (x = 1). A charge's relaxation energy is its energy at the other's structure above its own minimum. Its phonon energy is from the cell's curvature along Q about that minimum, and its Huang–Rhys factor counts the phonons in its relaxation. A barrier on the curves is the least classical energy at which the two states meet, with the carrier at its band's edge. Tunnelling or a crossing off the line can make a real activation energy far lower, and a repulsive centre's field adds to it. Marcus's is (released − λ)²/4λ, for the mean relaxation energy λ, where the two are within twofold. A capture is inverted if it releases more than the final charge's relaxation energy. Light's energies are vertical ones, between the level and that band's edge. They're given where they lie in the gap and both charges keep the carrier on the defect, and don't show that it glows. A width is at half height, for a Gaussian. It takes one vibration along the line for all those in the cell, and so is narrower than they would give wherever soft and stiff ones both take part. A cross-section is for direct capture by many phonons alone, into one final structure, and is the coefficient over √(3kT/m), with the density-of-states mass. It leaves out capture through excited or hydrogen-like states, other vibrations, Auger capture and light, so a real one can be far larger. The carrier is taken to be in its band, though many oxides trap holes by themselves. A host's atom between the sites, with an empty site beside it, has sometimes just swung aside by about 1 Å, with its bonds whole. A small v is a vacancy.", "notes_with_values_in_HSE06_unless_they_name_another_method": ["In this host HSE06 traps a hole with no defect, about 0.11 eV from its band's edge. So a defect binds one only by as much as its level is deeper than that."], "band_gap_eV": {"HSE06": 5.72, "DD-r²SCAN": 6.58, "HISS": 6.58, "r²SCAN": 4.59}, "level_above_valence_band_eV": {"HSE06": 4.57, "DD-r²SCAN": 4.96, "HISS": 5.07, "r²SCAN": 3.84}, "distance_between_the_minima_u½Å": {"HSE06": 1.37, "DD-r²SCAN": 1.38, "HISS": 1.32, "r²SCAN": 1.44}, "longest_move_of_an_atom_Å": {"HSE06": 0.1, "DD-r²SCAN": 0.1, "HISS": 0.1, "r²SCAN": 0.11}, "part_of_each_relaxation_energy_from_ions_beyond_the_cell_eV": 0.28, "states": [{"charge": 1, "net_spin_μB": 0, "structure_in_HSE06": "One Ta lies on a 7-fold site of Hf, with 7 O at 1.94 to 2.20 Å. One Zr lies on a 7-fold site of Hf, with 7 O at 2.03 to 2.27 Å. Those two atoms are 3.45 Å apart.", "relaxation_energy_eV": {"HSE06": 0.88, "DD-r²SCAN": 0.93, "HISS": 0.97, "r²SCAN": 0.8}, "phonon_energy_meV": {"HSE06": 52, "DD-r²SCAN": 54, "HISS": 59, "r²SCAN": 46}, "Huang_Rhys_factor": {"HSE06": 15.0, "DD-r²SCAN": 15.0, "HISS": 15.0, "r²SCAN": 15.0}}, {"charge": 0, "net_spin_μB": 1, "structure_in_HSE06": "One Ta lies on a 7-fold site of Hf, with 7 O at 2.01 to 2.23 Å. One Zr lies on a 7-fold site of Hf, with 7 O at 2.04 to 2.27 Å. Those two atoms are 3.39 Å apart.", "relaxation_is_a_rough_one_from_an_extended_curve_in": "r²SCAN", "relaxation_energy_eV": {"HSE06": 0.84, "DD-r²SCAN": 0.91, "HISS": 0.95, "r²SCAN": 0.72}, "phonon_energy_meV": {"HSE06": 50, "DD-r²SCAN": 53, "HISS": 56, "r²SCAN": 43}, "Huang_Rhys_factor": {"HSE06": 15.0, "DD-r²SCAN": 15.0, "HISS": 15.0, "r²SCAN": 13.0}}], "electron_capture": {"reaction": "Ta_Hf–Zr_Hf(+1) + e⁻ → Ta_Hf–Zr_Hf(0)", "centre": "attractive", "energy_released_eV": {"HSE06": 1.15, "DD-r²SCAN": 1.62, "HISS": 1.51, "r²SCAN": 0.75}, "barrier_rests_on_an_extended_curve_in": "HSE06 and r²SCAN", "barrier_on_the_curves_eV": {"HSE06": 0.03, "HISS": 0.09, "r²SCAN": 0.0}, "Marcus's_barrier_eV": {"HSE06": 0.02, "DD-r²SCAN": 0.13, "HISS": 0.08, "r²SCAN": 0.0}, "emitted_light_eV": {"HSE06": 0.31, "DD-r²SCAN": 0.72, "HISS": 0.55}, "its_width_at_0_K_eV": {"DD-r²SCAN": 0.55}, "absorbed_light_that_frees_the_carrier_eV": {"HSE06": 2.03, "DD-r²SCAN": 2.55, "HISS": 2.48, "r²SCAN": 1.54}, "doubts_on_the_cross_section": "A value over 2.7e-14 cm² passes what s-wave scattering allows at 300 K, so it only shows that the capture is very fast.", "direct_multiphonon_cross_section_at_300_K_cm²": {"HSE06": 1.6e-13, "DD-r²SCAN": 1.2e-14, "HISS": 4.7e-14, "r²SCAN": 3.5e-13}, "its_range_among_the_hybrids_in_decades": 1.1, "in_HSE06": {"coupling_eV_per_u½Å": 0.072, "coupling_taken_at": "Ta_Hf–Zr_Hf(0)", "Sommerfeld_factor_at_300_K": 10.0, "coefficient_at_300_K_cm³_per_s": 1.5e-06, "cross_section_cm²": {"150 K": 3e-13, "450 K": 1.2e-13}, "its_activation_energy_near_300_K_eV": -0.02}}, "hole_capture": {"reaction": "Ta_Hf–Zr_Hf(0) + h⁺ → Ta_Hf–Zr_Hf(+1)", "centre": "neutral", "energy_released_eV": {"HSE06": 4.57, "DD-r²SCAN": 4.96, "HISS": 5.07, "r²SCAN": 3.84}, "barrier_on_the_curves_eV": {"HSE06": "over 2.5", "DD-r²SCAN": "over 2.5", "HISS": "over 2.5", "r²SCAN": "over 2.5"}, "Marcus's_barrier_eV": {"HSE06": "over 2.5", "DD-r²SCAN": "over 2.5", "HISS": "over 2.5", "r²SCAN": "over 2.5"}, "emitted_light_eV": {"HSE06": 3.69, "DD-r²SCAN": 4.03, "HISS": 4.1, "r²SCAN": 3.04}, "its_width_at_0_K_eV": {"HSE06": 0.55, "DD-r²SCAN": 0.57, "HISS": 0.59, "r²SCAN": 0.51}, "absorbed_light_that_frees_the_carrier_eV": {"HSE06": 5.41, "DD-r²SCAN": 5.86, "HISS": 6.02}, "doubts_on_the_cross_section": "In HSE06 the capture releases over three times its relaxation energy, where one vibration gives far too little, and other routes usually take over.", "direct_multiphonon_cross_section_at_300_K_cm²": {"HSE06": "under 1e-24", "DD-r²SCAN": "under 1e-24", "HISS": "under 1e-24", "r²SCAN": "under 1e-24"}, "in_HSE06": {"coupling_eV_per_u½Å": 0.0063, "coupling_taken_at": "Ta_Hf–Zr_Hf(+1)", "Sommerfeld_factor_at_300_K": 1.0}}, "agreement_between_methods": {"the_level_lies": {"in the gap's upper half": "HSE06, DD-r²SCAN, HISS and r²SCAN"}, "the_lower_barrier_on_the_curves_is": {"the electron's": "HSE06, DD-r²SCAN, HISS and r²SCAN"}, "the_electron's_capture_is": {"inverted": "HSE06, DD-r²SCAN, HISS and r²SCAN"}, "the_hole's_capture_is": {"inverted": "HSE06, DD-r²SCAN, HISS and r²SCAN"}, "range_of_λ_among_the_hybrids_as_percent_of_its_mean": 11}, "atoms_in_HSE06": {"orbital_that_takes_the_carrier": "By Löwdin's projections at x = 0.5 and one k-point, which can make like atoms differ, it has 68% on Ta1 (mostly d), and 2% on the half of the atoms that is furthest from the defect.", "bonds_and_near_distances_that_change_most_Å_from_+1_to_0": ["Hf1–O5 2.318 → 2.209", "O5–Ta1 2.051 → 2.142", "O2–Ta1 1.964 → 2.038", "O1–Ta1 1.938 → 2.009", "Hf2–O2 2.112 → 2.044", "O7–Ta1 2.067 → 2.132"], "columns": "atom | place at x = 0, in Å from the defect's middle | move to x = 1, in Å | moments at x = 0 and 1, in μB | Bader charges likewise", "nearest_atoms": ["Ta1 | 1.11 1.30 0.21 | -0.02 -0.01 0.02 | 0.00 0.69 | 3.11 2.69", "Zr1 | -1.11 -1.30 -0.21 | 0.03 0.04 -0.01 | 0.00 0.03 | 2.74 2.72", "O1 | 2.25 2.71 -0.47 | 0.00 0.05 -0.03 | 0.00 0.02 | -1.31 -1.34", "O2 | 2.74 0.23 0.47 | 0.03 -0.06 0.03 | 0.00 0.02 | -1.32 -1.34", "O3 | -2.29 0.20 0.51 | -0.02 0.00 0.01 | 0.00 0.01 | -1.35 -1.35", "O4 | -2.83 -2.39 -0.50 | 0.01 0.01 0.00 | 0.00 0.00 | -1.35 -1.35", "O5 | 0.50 -0.12 -1.14 | 0.02 -0.07 -0.07 | 0.00 0.03 | -1.37 -1.40", "O6 | 1.82 1.92 2.04 | 0.00 0.01 0.03 | 0.00 0.01 | -1.33 -1.34", "O7 | -0.40 2.36 1.13 | -0.06 0.03 0.06 | 0.00 0.02 | -1.38 -1.39", "O8 | -1.82 -0.66 -2.11 | -0.02 0.03 0.01 | 0.00 0.00 | -1.35 -1.36", "O9 | -0.45 -2.76 1.20 | 0.00 -0.01 -0.01 | 0.00 0.00 | -1.40 -1.41", "O10 | 0.01 2.30 -1.39 | -0.03 0.02 -0.02 | 0.00 0.02 | -1.39 -1.40", "O11 | 0.07 -0.22 1.41 | -0.02 -0.03 0.02 | 0.00 0.02 | -1.39 -1.40", "O12 | -0.01 -2.85 -1.43 | -0.01 -0.01 0.00 | 0.00 0.00 | -1.41 -1.41", "Hf1 | 1.55 -1.75 -2.40 | -0.01 0.01 0.00 | 0.00 0.01 | 2.77 2.77", "Hf2 | 4.00 -1.31 -0.24 | -0.01 0.01 0.01 | 0.00 0.01 | 2.78 2.77"]}, "curves_in_HSE06": {"columns": "x | Q in u½Å | the cell's energy in eV above its own minimum, of Ta_Hf–Zr_Hf(+1) | of Ta_Hf–Zr_Hf(0). Brackets mark a point that the curve leaves out, as one charge's electrons are changing their state there or before it, and a dash one that wasn't obtained.", "points": ["-1.98 | -2.71 | 2.611 | –", "-1.47 | -2.01 | 1.409 | –", "-0.97 | -1.34 | 0.607 | (1.673)", "-0.48 | -0.66 | 0.144 | (1.136)", "0.00 | 0.00 | 0.000 | 0.558", "0.25 | 0.34 | 0.038 | 0.318", "0.50 | 0.69 | 0.152 | 0.142", "0.75 | 1.03 | 0.339 | 0.036", "1.00 | 1.37 | 0.599 | 0.000", "1.50 | 2.05 | 1.324 | 0.141", "2.02 | 2.78 | 2.392 | 0.601", "2.56 | 3.52 | 3.793 | 1.401", "3.13 | 4.29 | 5.595 | 2.603"]}, "host_crystal": {"primitive_cell_Å": ["5.1136 0.0000 -0.0068", "0.0000 5.1816 0.0000", "-0.8647 0.0000 5.2237"], "supercell_matrix": [[-1, 2, -1], [1, 2, 1], [2, -1, -1]], "nearest_image_Å": 12.4, "means_over_directions_in_r²SCAN": {"optical_permittivity": 4.55, "static_permittivity": 17.6, "mean_longitudinal_optical_phonon_meV": 83}, "masses_of_one_band_and_valley_in_HSE06": {"electron": {"density_of_states": 1.6, "harmonic_mean": 1.3}, "hole": {"density_of_states": 3.1, "harmonic_mean": 2.7}}}, "run_times": ["HSE06 relaxation and search for lower electronic states in our DFT code, 3 runs (144 atoms): 30 to 57 s each on one H100.", "HSE06 in our DFT code: both charges' relaxations, the points of both curves, and the searches for lower electronic states (144 atoms): 287 s on one H100.", "HSE06 relaxation of the perfect supercell, and band edges in the primitive cell, in our DFT code (144 atoms): 19 s on one H200.", "HSE06 electron–phonon couplings with the band edges in our DFT code (144 atoms): 187 s on one H100.", "DD-r²SCAN in our DFT code: both charges' relaxations, the points of both curves, and the searches for lower electronic states (144 atoms): 354 s on one H100.", "DD-r²SCAN relaxation of the perfect supercell, and band edges in the primitive cell, in our DFT code (144 atoms): 17 s on one H200.", "HISS in our DFT code: both charges' relaxations, the points of both curves, and the searches for lower electronic states (144 atoms): 438 s on one H100.", "HISS relaxation of the perfect supercell, and band edges in the primitive cell, in our DFT code (144 atoms): 49 s on one H200.", "r²SCAN in our DFT code: both charges' relaxations, the points of both curves, and the searches for lower electronic states (144 atoms): 1,437 s on 32 vCPUs (AMD EPYC 9755).", "r²SCAN relaxation of the perfect supercell, and band edges in the primitive cell, in our DFT code (144 atoms): 20 s on 32 vCPUs (AMD EPYC)."]}